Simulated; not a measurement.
{"formula": "U2Co3Si", "space_group": "P6_3/mmc", "property": "magnetic ground state among collinear orders", "method": {"name": "r²SCAN", "program": "dft", "known_error": "On compounds of Ce, Yb and the actinides in our tests, it told rightly whether a magnet has a net moment or is an antiferromagnet in 29 of 41, and gave moments to 30 of 43 that have no magnetic order."}, "notes": ["The moments are spins alone, and a site's is that within a sphere whose radius is about 0.4 of its atom's shortest bond.", "The values with spin–orbit coupling rest on a further run, with no atom moved and the spins started along c. All the others leave it out.", "A partly filled 5f shell has several states in r²SCAN, and a calculation can end in one that is up to 0.1 eV per atom above the lowest, with another gap and another ranking of the magnetic orders. In our tests, r²SCAN's volumes for metals with moments on uranium ran from 4% too small to 7% too large.", "The moments on uranium are the spins alone, without the orbital moment, which opposes the spin and is usually as large or larger. The real moments on uranium, and their order, may be quite different, and in many such metals they vanish.", "The fillings of the 5f orbitals in these states weren't compared, so some of the difference between them may not be a coupling of the spins.", "DFT can miss strong correlation in the 5f bands of uranium, so the real states at the Fermi level may be quite different.", "r²SCAN can give a metal moments that are too large, or that the real one lacks, and can choose the wrong order."], "caution": "Some of these results are doubtful; see the notes after them.", "values": {"magnetic_order": "antiferromagnetic", "kind_of_order_is_decided_in_this_method": true, "net_moment_μB_per_formula_unit": 0.0, "site_moments_μB": {"U": [0.9, -0.9], "Co": [0.44, -0.44]}, "with_spin_orbit": {"sizes_of_spin_moments_μB": {"U": 0.77, "Co": 0.47}}, "without_it_on_the_same_k_points": {"sizes_of_spin_moments_μB": {"U": 0.92, "Co": 0.45}}, "list_of_orders": [{"order": "parallel spins on U with Co opposed (1.1 μB on U and 0.3 μB on Co)", "energy_meV_per_magnetic_atom": 0}, {"order": "spins opposed in 2/3 of the Co–Co pairs at 2.56 Å, all of the Co–U pairs at 2.77 Å, none of the U–U pairs at 2.78 Å, 2/3 of the Co–U pairs at 2.90 Å and half at 4.63 Å (1.2 μB on U)", "energy_meV_per_magnetic_atom": 8.8}, {"order": "spins opposed in 2/3 of the Co–Co pairs at 2.56 Å, all of the Co–U pairs at 2.77 Å, none of the U–U pairs at 2.78 Å, 2/3 of the Co–U pairs at 2.90 Å and 1/3 at 4.63 Å (1.2 μB on U)", "energy_meV_per_magnetic_atom": 9.1}, {"order": "the ground state's order (spins opposed in none of the Co–Co pairs at 2.56 Å, all of the Co–U pairs at 2.77 Å, none of the U–U pairs at 2.78 Å, none of the Co–U pairs at 2.90 Å and none at 4.63 Å)", "energy_meV_per_magnetic_atom": 15.3}]}, "structure": {"cell": {"a": 5.134, "c": 7.396}, "sites": [["U", "4f", "1/3", "2/3", 0.0737], ["Co", "6h", 0.8323, 0.6646, 0.25], ["Si", "2a", 0, 0, 0]], "relaxed_in": "r²SCAN", "starting_structure": "a calculated one from the Materials Project"}, "ground_state": {"method": "r²SCAN", "program": "dft", "energy_above_hull_meV_per_atom": 0}, "notes_on_the_results": {"notes": ["By their coarse meshes of k-points, the list's energies can be several meV off.", "Spins are parallel out to 2.61 Å, and opposed in all of the U–U pairs at 3.16 Å. The spins form alternating (100) layers, 1.5 to 3.0 Å apart.", "This is the lowest state found from 11 collinear starts. The list's distances and energies, per U, are from rougher runs with fewer k-points, on the structure relaxed from parallel spins. With the two compared states relaxed and with the full k-points, this state lies 31 meV per U below the state whose large U spins are parallel. The list leaves out further states, from +15.1 up.", "This order ends lower than in the list, after a relaxation that strains the crystal by up to 1.0% and shifts atoms by up to 0.07 Å."]}}